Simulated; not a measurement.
{"formula": "ZnAs2", "space_group": "P2_1/c", "property": "effective masses", "method": {"name": "r²SCAN without spin–orbit coupling or phonons, as the bare bands' conductivity masses, averaged over each edge's carriers at 300 K", "program": "The DFT code and BoltzTraP2 26.3.1"}, "notes": ["A carrier's mass is the harmonic mean over directions.", "The distance to the next band is the least at one k-point, among the states within 0.1 eV of the edge."], "caution": "Some of these results are doubtful; see the notes after them.", "values": {"electron_mass_mₑ": 0.17, "electron_masses_by_direction_mₑ": {"at 8° from c": 0.1, "at 8° from the normal to the bc plane": 0.23, "along b": 0.29}, "electron_density_of_states_mass_mₑ": 0.17, "effective_density_of_conduction_states_at_300_K_per_cm3": 1.8e+18, "conduction_bottom_at": "Γ", "distance_to_the_next_conduction_band_eV": 0.42, "hole_mass_mₑ": 0.31, "hole_masses_by_direction_mₑ": {"along c": 0.13, "normal to the bc plane": 0.71, "along b": 6.7}, "hole_density_of_states_mass_mₑ": 0.84, "effective_density_of_valence_states_at_300_K_per_cm3": 1.9e+19, "valence_top_at": "Γ", "distance_to_the_next_valence_band_eV": 0.0}, "measured": ["Measured: electron mass 0.35 m_e (monoclinic).", "Measured: hole mass 2.45 m_e (monoclinic).", "Measured: hole mass 0.89 m_e (analysis of exciton-polariton optical spectra)."], "structure": {"cell": {"a": 9.272, "b": 7.691, "c": 8.016, "beta": 102.5}, "sites": [["Zn", "4e", 0.0819, 0.2492, 0.3948], ["Zn", "4e", 0.3889, 0.6004, 0.2232], ["As", "4e", 0.0669, 0.7444, 0.8923], ["As", "4e", 0.2377, 0.5127, 0.4329], ["As", "4e", 0.2433, 0.5084, 0.9365], ["As", "4e", 0.3851, 0.5758, 0.7195]], "relaxed_in": "r²SCAN", "starting_structure": "a measured one from the Crystallography Open Database"}, "ground_state": {"method": "r²SCAN", "program": "dft", "energy_above_hull_meV_per_atom": 0, "magnetic_order": "none"}, "notes_on_the_results": {"notes": ["The gap of these bands, 0.51 eV, is well under HSE06's with spin–orbit coupling, 0.90, so a light band's mass is probably too light.", "The remaining notes are on the crystal's structure and ground state.", "At its size, the gap in r²SCAN is typically 20 to 40% too narrow, by our tests, and can be under half the real one."], "on_the_method": {"known_error": "These bands' gap is far from HSE06's, which our tests don't cover, and a light band's mass can then be off by a factor of two or more."}}, "run_times": {"this_property": ["r²SCAN single point with band energies, 6 runs (24 atoms, 40 k-points): from 23 s (bands at 33 k-points) to 1.9 min (bands at 320 k-points) on 16 vCPUs (AMD EPYC), summing to 8.0 min.", "BoltzTraP2, band interpolation and Boltzmann transport (24 atoms, 6 bands, 673 irreducible k-points): 13 s on 4 vCPUs (Intel Xeon).", "Together these used 2.2 vCPU-hours."]}}